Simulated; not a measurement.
{"formula": "Sr8Bi5Te", "space_group": "I-4", "property": "relaxed structure and formation energy", "method": {"name": "r²SCAN+rVV10", "program": "dft"}, "notes": ["A learned potential took the relaxation's first steps, and DFT finished it. No distortion of lower symmetry was looked for, except any that an order of spins or orbitals brings, so the crystal may be unstable against one.", "The hull is built from a list of measured and predicted phases of these elements, in the same method. Most of those were relaxed by a learned potential and then loosely by DFT, which in a few left the potential's cell as it was.", "Without spin–orbit coupling, which lowers free atoms of Tl, Pb, Bi and Po, the cohesive energy is too high.", "The states at the Fermi level are averaged over about 0.1 eV.", "A label such as Sr1 counts that element's sites, in the structure's order.", "The formation energy is relative to fcc Sr (ferromagnetic in r²SCAN+rVV10, unlike the real metal; the moments lower that metal by about 8 meV per Sr atom), rhombohedral Bi and trigonal Te.", "Our list of phases has no other structure of this formula, so none was compared."], "values": {"formation_energy_eV_per_atom": -1.252, "energy_above_hull_meV_per_atom": 11, "cohesive_energy_eV_per_atom": 3.45, "band_gap_eV": 0.0, "states_at_fermi_level_per_eV_per_atom": 0.51, "unenhanced_sommerfeld_coefficient_mJ_per_K2_per_mol_of_atoms": 1.2, "density_g_per_cm3": 6.08, "volume_Å3_per_atom": 36.55, "magnetic_order": "none", "formation_energy_with_spin_orbit_eV_per_atom": -1.256, "band_gap_with_spin_orbit_eV": 0.0, "states_at_fermi_level_with_spin_orbit_per_eV_per_atom": 0.38, "dimensions_of_bonding": 3, "is_polar": false, "nearest_neighbours_Å": {"Sr–Bi": 3.36, "Sr–Te": 3.37}, "neighbours": {"Sr1": "1 Te at 3.37 Å, 5 Bi at 3.37 to 3.64 Å and 3 Sr (2 at 3.85 and 1 at 3.89 Å)", "Sr2": "5 Bi at 3.36 to 3.60 Å, 1 Te at 3.65 Å and 3 Sr (1 at 3.85 and 2 at 3.89 Å)", "Bi1": "8 Sr (4 at 3.38 and 4 at 3.60 Å)", "Bi2": "8 Sr at 3.36 to 3.64 Å", "Te": "8 Sr (4 at 3.37 and 4 at 3.65 Å)"}, "lowest_mixture_of_other_formulas": [{"formula": "Sr4Bi3", "space_group": "Pbam", "share_of_atoms": 0.5, "formation_energy_eV_per_atom": -1.121, "structure_is_by_analogy": true}, {"formula": "Sr4Bi2Te", "space_group": "I-42d", "share_of_atoms": 0.5, "formation_energy_eV_per_atom": -1.406, "structure_is_from": "our own calculations"}], "energy_above_that_mixture_meV_per_atom": 11}, "structure": {"cell": {"a": 10.071, "c": 10.089}, "sites": [["Sr", "8g", 0.0711, 0.1774, 0.3016], ["Sr", "8g", 0.0743, 0.322, 0.944], ["Bi", "2a", 0, 0, 0], ["Bi", "8g", 0.1271, 0.2509, 0.6225], ["Te", "2c", 0, 0.5, 0.25]], "relaxed_in": "r²SCAN+rVV10", "before_relaxation": {"source": "a calculated one from the Alexandria database", "space_group": "I-4", "cell": {"a": 10.179, "c": 10.209}, "sites": [["Sr", "8g", 0.0699, 0.1788, 0.302], ["Sr", "8g", 0.074, 0.3215, 0.9431], ["Bi", "2a", 0, 0, 0], ["Bi", "8g", 0.1272, 0.2511, 0.6224], ["Te", "2c", 0, 0.5, 0.25]]}}, "notes_on_the_results": {"notes": ["The values with spin–orbit coupling rest on a further run, with no atom moved. All the others leave it out. The coupling's change in the states at the Fermi level is only rough, above all near a band's edge, since its tetrahedra aren't corrected for the bands' curvature. The states vary steeply with energy near the Fermi level, so their average can be far from the density at that level itself.", "The Sr₄Bi₃ in the mixture lies 22 meV per atom below a measured form, which is in space group I-43d (COD 4344124).", "The relaxed crystal is itself among the listed phases, one from Alexandria.", "No moments survive from a start with parallel spins.", "Its Fermi level lies about 0.4 eV below a gap of about 1.4 eV, with 1 hole between them for every 14 atoms."], "on_the_method": {"known_error": "On compounds with a large volume per atom in our tests, it missed measured formation enthalpies by 0.06 eV per atom and volumes by 1.7% on average. Its competing phases and elements may have used any of our builds. Put on one zero, their energies agreed within 0.13 meV per atom in nine of ten, but about one magnetic run in fifty ended in another state."}}, "run_times": {"relaxation_and_ground_state": ["The learned potential PET-MAD, first guess at the structure, which DFT may not use (14 atoms): 12 s on 4 vCPUs (AMD EPYC).", "r²SCAN+rVV10 single point, 2 runs (14 atoms): 11 s (4×4×4 k-mesh, light settings) and 26 s (3×3×3 k-mesh, spin-polarised) on 4 vCPUs (AMD EPYC).", "r²SCAN+rVV10 single point (14 atoms, 4×4×4 k-mesh, spin-polarised, light settings): 13 s on 16 vCPUs (AMD EPYC).", "r²SCAN+rVV10 relaxation, 2 runs (14 atoms): 21 s (72 k-points, 5 steps) and 21 s (192 k-points, 2 steps) on 16 vCPUs (AMD EPYC).", "r²SCAN+rVV10 single point with band energies (14 atoms, 96 k-points, bands at 89 k-points): 31 s on 16 vCPUs (AMD EPYC).", "r²SCAN+rVV10 single point with density of states (14 atoms, 32 k-points, 256-point k-mesh for the density of states): 16 s on 16 vCPUs (AMD EPYC).", "r²SCAN+rVV10+SOC single point with density of states (14 atoms, 32 k-points, 256-point k-mesh for the density of states): 56 s on 16 vCPUs (AMD EPYC).", "Together these used 45 vCPU-minutes."]}}